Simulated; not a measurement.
{"material": "Zr₂Cu on InAlAs₂(001)", "family": "metallic compounds on III–V and II–VI semiconductors", "design": {"semiconductor": "InAlAs2", "face": "(001)", "contact": "Zr2Cu"}, "name": "Zr₂Cu on InAlAs₂(001)", "semiconductor": "InAlAs2", "semiconductor_face": "(001)", "contact": "Zr2Cu", "contact_structure": "relaxed from COD 1524981", "contact_space_group": "I4/mmm", "spin": "none, so any magnetic order is left out", "terminating_element": null, "segregated_element": null, "method": "Periodic cells of alternating semiconductor and contact, each with two interfaces and its own orientation of the contact, which takes the strain. The learned potential PET-MAD chose each cell's endings and arrangement. Our DFT code then relaxed all but the semiconductor's middle in r²SCAN (PAW, 480 eV). A barrier joins r²SCAN's Fermi level to the bulk's HSE06 band edges through the electrostatic potential in that middle, with spin–orbit coupling in the valence edge. It and the interface energy are means of the cell's two interfaces. The interface energy is against the bulk semiconductor and the strained contact, whose strain energy is the learned potential's, at the chemical potentials given, which are in the middle of any range that is left free, and against the pure element for any added atoms. That with no reservoir has each cell at the potentials that favour it least, of those that the two crystals allow with the difference between the two mixed elements held as given. A relaxation has settled once its forces are under 0.12 eV/Å and the next step promises under 0.03 eV, or once they are under 0.35 eV/Å and two steps have gained under 0.03 eV.", "check_against_measurements": {"summary": "This method failed its comparison with measurements on such contacts. Against 47 published barriers of cleanly laid contacts on III–V crystals, nearly all pure metals and two on an antimony-covered face, it was 0.30 eV off (root mean square), and 0.19 eV too low on average. The difference between two contacts on one crystal was 0.22 eV off, which is worse than the 0.17 eV of predicting none, though the difference between two semiconductors under one metal did beat that. These compounds, the ordered alloys and interface energies are unchecked. So these values are this method's, and aren't known to be a real contact's.", "properties": {}}, "notes": ["arsenic's chemical potential is against its layers as r²SCAN relaxed them, which lie much further apart than in grey arsenic", "every interface is clean and at 0 K; the search lets the outer 3 to 4 Å of each crystal mix, which for a reactive metal can take up most or all of the contact, as that may be only 11 Å thick", "the search is short and can miss the lowest arrangement, and the barriers have no image lowering or band bending", "the k-mesh is shifted to leave out the zone's centre, so states at a band's very edge aren't sampled; a negative barrier means that the Fermi level lies in the band, and its size is rough", "VASP supplied the band edges' small steps from the k-mesh to the true extrema, and the spin–orbit shift", "the two mixed elements' chemical potentials differ as the energies of formation of InAs and AlAs do, or as nearly as the contact allows", "InAlAs₂ is an ordered crystal, which stands for the alloy with equal parts"], "caution": "Some of these results are doubtful; see the notes after them.", "electron_barrier_eV": 0.42, "hole_barrier_eV": 0.94, "hse06_band_gap_eV": 1.36, "interface_energy_J_per_m2": -0.65, "interface_energy_with_no_reservoir_J_per_m2": -0.33, "values_are": "means over the cells", "cells_without_a_result": 0, "barrier_standard_error_eV": 0.09, "barrier_standard_error_is": "from the difference between a cell's two interfaces", "chemical_potentials_against_the_elements_eV": {"In": -0.37, "Al": -0.85, "As": -0.37, "Zr": -0.1, "Cu": -0.2}, "cells": [{"contact_face": "(001)", "contact_strains_percent": [2.1, 2.1], "area_angstrom2": 86.3, "formula": "Al20As45Cu16In20Zr44", "electron_barrier_eV": 0.46, "hole_barrier_eV": 0.9, "interface_energy_J_per_m2": -0.68, "depth_of_the_deepest_atom_whose_bonding_differs_from_the_bulks_angstrom": 4.3, "k_mesh": [4, 4, 1], "largest_force_eV_per_angstrom": 0.093, "relaxation_settled": true, "thickest_mixed_layer_angstrom": 3.1, "contact_atoms": 60, "contact_atoms_over_3.6_angstrom_from_the_semiconductors": 27, "structure_from_the_learned_potential": {"lattice_angstrom": [[4.156, 8.311, 0.0], [-8.311, 4.156, 0.0], [-1.311, -2.34, 37.62]], "species": ["Zr", "Zr", "Zr", "Zr", "Zr", "Zr", "Zr", "Zr", "As", "As", "As", "As", "Zr", "Zr", "Zr", "Zr", "As", "Zr", "Zr", "In", "In", "As", "As", "As", "As", "In", "As", "In", "In", "Al", "Al", "Al", "Al", "Al", "As", "As", "As", "As", "As", "In", "In", "In", "In", "In", "As", "As", "As", "As", "As", "Al", "Al", "Al", "Al", "Al", "As", "As", "As", "As", "As", "In", "In", "In", "In", "In", "As", "As", "As", "As", "As", "Al", "Al", "Al", "Al", "Al", "As", "As", "As", "As", "As", "In", "In", "In", "In", "In", "As", "As", "As", "As", "Al", "Al", "Zr", "Al", "Al", "As", "As", "As", "Zr", "Zr", "Zr", "Zr", "Zr", "As", "As", "Al", "As", "Zr", "Zr", "Zr", "Zr", "Zr", "Zr", "Zr", "Zr", "Cu", "Cu", "Cu", "Cu", "Cu", "Cu", "Cu", "Cu", "Zr", "Zr", "Zr", "Zr", "Zr", "Zr", "Zr", "Zr", "Zr", "Zr", "Zr", "Zr", "Zr", "Zr", "Zr", "Zr", "Cu", "Cu", "Cu", "Cu", "Cu", "Cu", "Cu", "Cu"], "cartesian_positions_angstrom": [[-5.563, 6.179, -14.721], [0.772, 8.324, -14.872], [-2.332, 7.218, -14.397], [1.669, 5.24, -14.386], [-1.303, 4.26, -14.222], [-4.516, 3.279, -14.32], [-0.216, 1.121, -14.364], [-3.398, 10.486, -13.842], [-4.642, 8.071, -13.088], [-0.934, 9.217, -12.985], [2.477, 7.471, -12.91], [-6.404, 4.6, -12.568], [-3.705, 5.428, -12.03], [-2.471, 1.901, -12.533], [0.976, 3.138, -12.095], [-0.218, 6.516, -11.992], [-1.41, 4.149, -11.419], [3.971, 8.403, -10.891], [-1.408, 10.912, -10.848], [2.194, 5.68, -10.393], [-2.778, 8.312, -11.149], [-4.554, 4.78, -9.481], [0.105, 2.071, -8.72], [-3.808, 10.645, -8.939], [0.019, 6.215, -8.687], [-2.406, 1.79, -9.695], [-0.478, 10.09, -8.374], [-5.696, 7.118, -9.398], [-2.591, 6.502, -8.887], [-4.182, 3.857, -7.213], [-4.09, 8.516, -7.457], [0.07, 0.051, -7.296], [0.012, 4.154, -7.302], [0.012, 8.108, -7.125], [-6.23, 4.168, -5.89], [-6.179, 8.337, -5.974], [2.143, 8.303, -5.922], [-2.072, 4.147, -5.944], [-2.124, 8.306, -5.876], [-2.078, 10.389, -4.298], [-6.233, 6.233, -4.298], [2.078, 6.233, -4.298], [-2.078, 2.078, -4.298], [-2.078, 6.233, -4.298], [-4.156, 2.078, -2.695], [-4.156, 6.233, -2.695], [-4.156, 10.389, -2.695], [0.0, 2.078, -2.695], [0.0, 6.233, -2.695], [-4.156, 4.156, -1.348], [-4.156, 8.311, -1.348], [0.0, 0.0, -1.348], [0.0, 4.156, -1.348], [0.0, 8.311, -1.348], [-6.233, 4.156, 0.0], [-6.233, 8.311, 0.0], [2.078, 8.311, 0.0], [-2.078, 4.156, 0.0], [-2.078, 8.311, 0.0], [-2.078, 10.389, 1.603], [-6.233, 6.233, 1.603], [2.078, 6.233, 1.603], [-2.078, 2.078, 1.603], [-2.078, 6.233, 1.603], [-4.156, 2.078, 3.206], [-4.156, 6.233, 3.206], [-4.156, 10.389, 3.206], [0.0, 2.078, 3.206], [0.0, 6.233, 3.206], [-4.156, 4.156, 4.554], [-4.156, 8.311, 4.554], [0.0, 0.0, 4.554], [0.0, 4.156, 4.554], [0.0, 8.311, 4.554], [-6.227, 4.002, 5.866], [-6.227, 8.343, 5.897], [2.09, 8.336, 5.861], [-2.102, 4.113, 5.984], [-2.094, 8.365, 5.988], [-6.245, 6.162, 7.271], [1.981, 6.286, 7.478], [-2.241, 6.238, 7.529], [-2.392, 1.998, 7.582], [-1.637, 10.374, 7.735], [0.032, 2.076, 8.974], [-0.122, 6.663, 9.136], [-4.293, 10.678, 9.226], [-4.362, 6.043, 9.199], [0.619, 9.034, 9.749], [0.477, 4.37, 9.787], [-6.504, 4.242, 9.878], [-5.263, 8.092, 10.275], [3.128, 8.509, 10.693], [-0.786, 10.708, 11.14], [-2.494, 7.501, 11.335], [-1.679, 3.912, 11.412], [-3.574, 10.038, 11.747], [-4.039, 5.125, 11.915], [0.62, 2.576, 11.964], [-0.35, 6.215, 12.138], [-2.708, 1.576, 12.433], [-6.712, 4.25, 12.698], [-5.111, 7.773, 12.815], [-1.277, 8.921, 13.015], [2.338, 7.089, 12.886], [-1.59, 3.935, 14.23], [-2.81, 7.026, 14.35], [-4.83, 2.947, 14.414], [-0.493, 0.781, 14.484], [1.452, 4.864, 14.53], [-5.776, 5.939, 14.704], [-3.838, 10.115, 14.618], [0.529, 7.954, 14.806], [-1.689, 9.131, 16.051], [-0.773, 5.803, 16.039], [2.644, 6.992, 16.377], [-4.761, 8.109, 16.34], [-3.541, 4.848, 16.086], [-2.6, 2.018, 15.947], [0.289, 2.9, 16.144], [-6.9, 3.791, 16.274], [0.427, 8.059, 17.839], [1.426, 4.96, 17.763], [-3.661, 10.101, 17.906], [-2.643, 7.0, 17.714], [-1.646, 3.875, 17.831], [-0.618, 0.792, 17.818], [-5.805, 5.936, 17.793], [-4.737, 2.837, 17.77], [-1.617, 9.042, 20.007], [-0.603, 5.977, 19.853], [2.485, 6.996, 19.975], [-4.755, 8.0, 19.815], [-3.723, 4.975, 19.946], [-2.697, 1.8, 19.899], [0.491, 2.878, 19.962], [-6.803, 3.906, 19.901], [-3.844, 9.863, 21.551], [-2.976, 7.184, 21.687], [0.534, 8.286, 21.754], [1.828, 4.796, 21.658], [-5.636, 6.266, 21.72], [-4.596, 2.812, 21.547], [-1.709, 3.759, 21.444], [-0.725, 0.883, 21.501]]}, "structure_relaxed_in_r2scan": {"lattice_angstrom": [[4.156, 8.311, 0.0], [-8.311, 4.156, 0.0], [-1.25, -2.286, 37.651]], "species": ["Zr", "Zr", "Zr", "Zr", "Zr", "Zr", "Zr", "Zr", "As", "As", "As", "As", "Zr", "Zr", "Zr", "Zr", "As", "Zr", "Zr", "In", "In", "As", "As", "As", "As", "In", "As", "In", "In", "Al", "Al", "Al", "Al", "Al", "As", "As", "As", "As", "As", "In", "In", "In", "In", "In", "As", "As", "As", "As", "As", "Al", "Al", "Al", "Al", "Al", "As", "As", "As", "As", "As", "In", "In", "In", "In", "In", "As", "As", "As", "As", "As", "Al", "Al", "Al", "Al", "Al", "As", "As", "As", "As", "As", "In", "In", "In", "In", "In", "As", "As", "As", "As", "Al", "Al", "Zr", "Al", "Al", "As", "As", "As", "Zr", "Zr", "Zr", "Zr", "Zr", "As", "As", "Al", "As", "Zr", "Zr", "Zr", "Zr", "Zr", "Zr", "Zr", "Zr", "Cu", "Cu", "Cu", "Cu", "Cu", "Cu", "Cu", "Cu", "Zr", "Zr", "Zr", "Zr", "Zr", "Zr", "Zr", "Zr", "Zr", "Zr", "Zr", "Zr", "Zr", "Zr", "Zr", "Zr", "Cu", "Cu", "Cu", "Cu", "Cu", "Cu", "Cu", "Cu"], "cartesian_positions_angstrom": [[-5.57, 6.138, -14.79], [0.78, 8.305, -14.867], [-2.316, 7.302, -14.412], [1.694, 5.294, -14.393], [-1.285, 4.32, -14.222], [-4.563, 3.186, -14.358], [-0.226, 1.059, -14.375], [-3.409, 10.467, -13.732], [-4.681, 8.033, -13.149], [-0.857, 9.196, -12.924], [2.474, 7.491, -12.864], [-6.394, 4.558, -12.588], [-3.723, 5.408, -12.064], [-2.438, 1.908, -12.515], [0.961, 3.104, -12.169], [-0.231, 6.554, -11.936], [-1.384, 4.164, -11.443], [3.983, 8.444, -10.848], [-1.366, 10.881, -10.844], [2.203, 5.642, -10.438], [-2.839, 8.347, -11.2], [-4.541, 4.757, -9.47], [0.101, 2.075, -8.708], [-3.856, 10.637, -8.937], [0.006, 6.197, -8.668], [-2.445, 1.74, -9.676], [-0.46, 10.086, -8.324], [-5.677, 7.098, -9.445], [-2.561, 6.535, -9.05], [-4.176, 3.86, -7.199], [-4.09, 8.501, -7.481], [0.064, 0.037, -7.302], [0.01, 4.142, -7.302], [0.016, 8.087, -7.102], [-6.225, 4.167, -5.879], [-6.171, 8.335, -5.972], [2.149, 8.303, -5.9], [-2.064, 4.149, -5.926], [-2.136, 8.301, -5.87], [-2.078, 10.389, -4.298], [-6.233, 6.233, -4.298], [2.078, 6.233, -4.298], [-2.078, 2.078, -4.298], [-2.078, 6.233, -4.298], [-4.156, 2.078, -2.695], [-4.156, 6.233, -2.695], [-4.156, 10.389, -2.695], [0.0, 2.078, -2.695], [0.0, 6.233, -2.695], [-4.156, 4.156, -1.348], [-4.156, 8.311, -1.348], [0.0, 0.0, -1.348], [0.0, 4.156, -1.348], [0.0, 8.311, -1.348], [-6.233, 4.156, 0.0], [-6.233, 8.311, 0.0], [2.078, 8.311, 0.0], [-2.078, 4.156, 0.0], [-2.078, 8.311, 0.0], [-2.078, 10.389, 1.603], [-6.233, 6.233, 1.603], [2.078, 6.233, 1.603], [-2.078, 2.078, 1.603], [-2.078, 6.233, 1.603], [-4.156, 2.078, 3.206], [-4.156, 6.233, 3.206], [-4.156, 10.389, 3.206], [0.0, 2.078, 3.206], [0.0, 6.233, 3.206], [-4.156, 4.156, 4.554], [-4.156, 8.311, 4.554], [0.0, 0.0, 4.554], [0.0, 4.156, 4.554], [0.0, 8.311, 4.554], [-6.229, 4.016, 5.854], [-6.214, 8.373, 5.886], [2.09, 8.356, 5.855], [-2.091, 4.079, 5.963], [-2.095, 8.386, 5.981], [-6.245, 6.194, 7.268], [2.027, 6.318, 7.484], [-2.196, 6.222, 7.483], [-2.327, 1.992, 7.649], [-1.623, 10.394, 7.759], [0.056, 2.201, 9.002], [-0.114, 6.638, 9.12], [-4.299, 10.821, 9.229], [-4.312, 5.774, 9.086], [0.592, 8.993, 9.74], [0.685, 4.431, 9.871], [-6.561, 4.257, 9.868], [-5.181, 7.779, 10.25], [3.1, 8.525, 10.749], [-0.869, 10.694, 11.14], [-2.547, 7.445, 11.361], [-1.707, 3.921, 11.451], [-3.65, 9.956, 11.7], [-4.128, 5.091, 11.862], [0.554, 2.55, 11.995], [-0.354, 6.185, 12.119], [-2.771, 1.605, 12.396], [-6.788, 4.184, 12.681], [-5.196, 7.657, 12.786], [-1.306, 8.898, 12.975], [2.329, 7.068, 12.875], [-1.641, 3.959, 14.238], [-2.894, 7.083, 14.355], [-4.815, 2.927, 14.378], [-0.601, 0.792, 14.484], [1.499, 4.86, 14.493], [-5.889, 5.878, 14.718], [-3.812, 10.238, 14.552], [0.494, 7.947, 14.784], [-1.754, 9.158, 16.058], [-0.793, 5.771, 16.009], [2.661, 6.968, 16.395], [-4.713, 8.166, 16.335], [-3.502, 4.839, 16.085], [-2.604, 2.084, 16.009], [0.158, 2.976, 16.096], [-6.906, 3.762, 16.26], [0.407, 8.083, 17.8], [1.4, 4.966, 17.758], [-3.653, 10.113, 17.933], [-2.623, 7.013, 17.74], [-1.661, 3.908, 17.879], [-0.61, 0.823, 17.793], [-5.802, 5.974, 17.746], [-4.742, 2.86, 17.751], [-1.587, 9.105, 20.022], [-0.617, 6.019, 19.914], [2.483, 7.025, 19.977], [-4.754, 8.001, 19.809], [-3.762, 4.961, 19.965], [-2.698, 1.785, 19.892], [0.486, 2.884, 19.981], [-6.814, 3.939, 19.9], [-3.85, 9.835, 21.56], [-2.984, 7.243, 21.687], [0.613, 8.377, 21.886], [1.896, 4.813, 21.687], [-5.607, 6.331, 21.76], [-4.464, 2.815, 21.666], [-1.727, 3.728, 21.432], [-0.775, 0.963, 21.613]]}}, {"contact_face": "(001)", "contact_strains_percent": [6.7, -6.2], "area_angstrom2": 103.6, "formula": "Al22As54Cu20In24Zr57", "electron_barrier_eV": 0.36, "hole_barrier_eV": 1.0, "interface_energy_J_per_m2": -0.82, "rough_electron_barriers_at_the_semiconductors_upper_and_lower_faces_from_the_field_in_its_middle_eV": [0.21, 0.51], "k_mesh": [4, 2, 1], "largest_force_eV_per_angstrom": 0.063, "relaxation_settled": true, "thickest_mixed_layer_angstrom": 4.3, "contact_atoms": 77, "contact_atoms_over_3.6_angstrom_from_the_semiconductors": 33, "structure_from_the_learned_potential": {"lattice_angstrom": [[4.156, 8.311, 0.0], [-8.311, 8.311, 0.0], [-6.499, -0.933, 38.409]], "species": ["Zr", "Zr", "Zr", "Zr", "Zr", "Zr", "Zr", "Zr", "Zr", "Zr", "As", "As", "As", "Zr", "Zr", "Zr", "Zr", "Zr", "Zr", "As", "Zr", "As", "Zr", "As", "Zr", "Zr", "In", "In", "In", "Zr", "In", "In", "Zr", "As", "As", "As", "As", "As", "As", "In", "Al", "Al", "Al", "Al", "Al", "Al", "As", "As", "As", "As", "As", "As", "In", "In", "In", "In", "In", "In", "As", "As", "As", "As", "As", "As", "Al", "Al", "Al", "Al", "Al", "Al", "As", "As", "As", "As", "As", "As", "In", "In", "In", "In", "In", "In", "As", "As", "As", "As", "As", "As", "Al", "Al", "Al", "Al", "Al", "Al", "As", "As", "As", "As", "As", "As", "In", "In", "In", "In", "In", "In", "As", "As", "As", "As", "Al", "As", "As", "Zr", "Zr", "Al", "Zr", "Al", "Zr", "Al", "Zr", "As", "As", "As", "As", "As", "As", "Zr", "Zr", "Zr", "Zr", "Zr", "Zr", "Zr", "Zr", "Zr", "Zr", "Cu", "Cu", "Cu", "Cu", "Cu", "Cu", "Cu", "Cu", "Cu", "Cu", "Zr", "Zr", "Zr", "Zr", "Zr", "Zr", "Zr", "Zr", "Zr", "Zr", "Zr", "Zr", "Zr", "Zr", "Zr", "Zr", "Zr", "Zr", "Zr", "Zr", "Cu", "Cu", "Cu", "Cu", "Cu", "Cu", "Cu", "Cu", "Cu", "Cu"], "cartesian_positions_angstrom": [[-4.08, 9.281, -16.106], [-7.052, 8.443, -15.849], [0.582, 3.534, -15.596], [2.655, 7.584, -15.637], [-2.973, 5.792, -15.685], [2.007, 10.804, -15.743], [-1.97, 13.189, -15.356], [-1.066, 10.151, -15.611], [-4.948, 12.654, -15.446], [-0.185, 6.863, -15.36], [-4.974, 7.208, -14.531], [-3.348, 10.922, -14.062], [0.341, 12.107, -14.016], [3.806, 9.593, -13.457], [-2.485, 8.268, -13.546], [-3.244, 15.024, -13.12], [-5.694, 9.509, -13.326], [-1.325, 4.52, -13.111], [1.911, 6.014, -13.057], [1.218, 3.428, -12.829], [0.757, 9.287, -13.223], [-0.451, 6.996, -12.439], [-4.255, 5.994, -12.259], [2.977, 7.948, -11.499], [-1.47, 11.372, -12.288], [-4.586, 11.933, -11.796], [-4.042, 8.791, -10.883], [1.946, 10.724, -10.803], [-2.337, 13.831, -10.375], [-7.184, 8.594, -10.353], [-1.975, 5.441, -10.234], [2.278, 5.612, -9.976], [-0.888, 8.909, -10.392], [0.436, 10.282, -8.55], [-2.62, 10.961, -9.951], [0.14, 2.156, -8.705], [-4.237, 6.022, -8.857], [0.018, 6.29, -8.681], [-4.005, 14.749, -8.467], [-5.222, 10.607, -8.781], [0.026, 12.377, -7.326], [-4.257, 8.244, -7.499], [-4.131, 12.581, -7.217], [0.056, 0.196, -7.146], [-0.003, 4.2, -7.26], [0.047, 8.28, -7.176], [-2.035, 12.435, -5.932], [-6.166, 8.3, -5.882], [-6.243, 12.507, -5.894], [2.118, 8.293, -5.868], [-2.082, 4.166, -5.922], [-2.15, 8.321, -6.018], [-2.078, 10.389, -4.298], [-6.233, 6.233, -4.298], [-6.233, 10.389, -4.298], [2.078, 6.233, -4.298], [2.078, 10.389, -4.298], [-2.078, 6.233, -4.298], [0.0, 10.389, -2.695], [-4.156, 6.233, -2.695], [-4.156, 10.389, -2.695], [-4.156, 14.545, -2.695], [0.0, 2.078, -2.695], [0.0, 6.233, -2.695], [0.0, 12.467, -1.348], [-4.156, 8.311, -1.348], [-4.156, 12.467, -1.348], [0.0, 0.0, -1.348], [0.0, 4.156, -1.348], [0.0, 8.311, -1.348], [-2.078, 12.467, 0.0], [-6.233, 8.311, 0.0], [-6.233, 12.467, 0.0], [2.078, 8.311, 0.0], [-2.078, 4.156, 0.0], [-2.078, 8.311, 0.0], [-2.078, 10.389, 1.603], [-6.233, 6.233, 1.603], [-6.233, 10.389, 1.603], [2.078, 6.233, 1.603], [2.078, 10.389, 1.603], [-2.078, 6.233, 1.603], [0.0, 10.389, 3.206], [-4.156, 6.233, 3.206], [-4.156, 10.389, 3.206], [-4.156, 14.545, 3.206], [0.0, 2.078, 3.206], [0.0, 6.233, 3.206], [0.0, 12.467, 4.554], [-4.156, 8.311, 4.554], [-4.156, 12.467, 4.554], [0.0, 0.0, 4.554], [0.0, 4.156, 4.554], [0.0, 8.311, 4.554], [-2.096, 12.443, 5.84], [-6.236, 8.357, 5.87], [-6.237, 12.552, 5.895], [2.089, 8.324, 5.964], [-2.074, 4.156, 6.014], [-2.068, 8.202, 5.928], [-2.416, 14.539, 7.328], [-2.021, 10.348, 7.387], [-6.361, 10.474, 7.43], [2.046, 6.264, 7.61], [-1.991, 2.054, 7.648], [-1.914, 6.206, 7.728], [-4.536, 6.027, 9.06], [-4.177, 10.524, 9.022], [-0.088, 10.348, 9.169], [0.174, 1.705, 9.29], [-3.337, 8.219, 9.484], [0.144, 6.093, 9.426], [-4.202, 14.279, 9.342], [-2.229, 12.246, 10.228], [-6.563, 7.729, 10.342], [0.814, 3.844, 10.413], [-0.761, 8.34, 10.98], [-4.229, 5.502, 11.508], [1.006, 11.154, 11.534], [-5.162, 13.059, 11.55], [-4.569, 10.099, 11.706], [-3.242, 7.651, 11.957], [1.767, 8.558, 12.047], [-1.711, 10.621, 12.298], [-2.528, 14.086, 12.24], [-0.701, 4.1, 12.298], [-7.158, 9.266, 12.541], [-4.541, 15.433, 13.514], [0.756, 6.403, 13.526], [-2.273, 5.646, 13.719], [-6.605, 11.643, 13.637], [-3.614, 12.121, 13.794], [-0.725, 12.61, 13.954], [-5.384, 7.614, 13.804], [-1.187, 2.014, 13.931], [0.148, 9.516, 14.068], [-2.638, 8.927, 14.201], [-7.367, 9.082, 15.271], [-5.496, 13.598, 15.373], [-0.256, 4.344, 15.493], [2.045, 8.104, 15.509], [-0.934, 7.309, 15.594], [-3.758, 6.706, 15.732], [-2.949, 3.412, 15.686], [-1.741, 10.896, 15.881], [-4.838, 10.037, 15.354], [-2.654, 14.237, 15.537], [-4.386, 15.476, 17.139], [-6.582, 11.274, 17.087], [-1.085, 2.052, 17.17], [0.976, 6.225, 17.146], [-1.97, 5.42, 17.29], [-0.752, 13.033, 17.246], [0.147, 9.527, 17.222], [-2.822, 8.756, 17.36], [-5.693, 8.015, 17.249], [-3.738, 12.12, 17.14], [-7.613, 9.193, 19.453], [-5.502, 13.39, 19.368], [-0.075, 4.161, 19.327], [2.033, 8.308, 19.293], [-0.817, 7.443, 19.414], [-3.808, 6.689, 19.482], [-3.021, 3.341, 19.385], [-1.798, 10.907, 19.284], [-4.755, 10.109, 19.433], [-2.615, 14.187, 19.391], [-6.666, 11.362, 21.079], [-4.297, 15.347, 21.206], [0.866, 5.911, 21.179], [-1.149, 2.289, 21.034], [-0.012, 9.722, 20.97], [-2.717, 8.881, 20.844], [-1.885, 5.198, 21.12], [-0.782, 12.892, 21.052], [-3.511, 12.151, 21.025], [-5.795, 7.871, 21.077]]}, "structure_relaxed_in_r2scan": {"lattice_angstrom": [[4.156, 8.311, 0.0], [-8.311, 8.311, 0.0], [-6.45, -0.998, 38.416]], "species": ["Zr", "Zr", "Zr", "Zr", "Zr", "Zr", "Zr", "Zr", "Zr", "Zr", "As", "As", "As", "Zr", "Zr", "Zr", "Zr", "Zr", "Zr", "As", "Zr", "As", "Zr", "As", "Zr", "Zr", "In", "In", "In", "Zr", "In", "In", "Zr", "As", "As", "As", "As", "As", "As", "In", "Al", "Al", "Al", "Al", "Al", "Al", "As", "As", "As", "As", "As", "As", "In", "In", "In", "In", "In", "In", "As", "As", "As", "As", "As", "As", "Al", "Al", "Al", "Al", "Al", "Al", "As", "As", "As", "As", "As", "As", "In", "In", "In", "In", "In", "In", "As", "As", "As", "As", "As", "As", "Al", "Al", "Al", "Al", "Al", "Al", "As", "As", "As", "As", "As", "As", "In", "In", "In", "In", "In", "In", "As", "As", "As", "As", "Al", "As", "As", "Zr", "Zr", "Al", "Zr", "Al", "Zr", "Al", "Zr", "As", "As", "As", "As", "As", "As", "Zr", "Zr", "Zr", "Zr", "Zr", "Zr", "Zr", "Zr", "Zr", "Zr", "Cu", "Cu", "Cu", "Cu", "Cu", "Cu", "Cu", "Cu", "Cu", "Cu", "Zr", "Zr", "Zr", "Zr", "Zr", "Zr", "Zr", "Zr", "Zr", "Zr", "Zr", "Zr", "Zr", "Zr", "Zr", "Zr", "Zr", "Zr", "Zr", "Zr", "Cu", "Cu", "Cu", "Cu", "Cu", "Cu", "Cu", "Cu", "Cu", "Cu"], "cartesian_positions_angstrom": [[-4.108, 9.284, -16.189], [-7.108, 8.55, -15.874], [0.505, 3.559, -15.589], [2.692, 7.564, -15.573], [-3.025, 5.793, -15.687], [2.029, 10.761, -15.777], [-2.05, 13.196, -15.275], [-1.083, 10.168, -15.634], [-5.081, 12.688, -15.322], [-0.122, 6.833, -15.327], [-5.038, 7.254, -14.582], [-3.36, 10.898, -14.142], [0.312, 12.105, -14.059], [3.785, 9.635, -13.405], [-2.507, 8.255, -13.629], [-3.258, 15.018, -13.086], [-5.683, 9.526, -13.312], [-1.373, 4.505, -13.104], [1.92, 6.095, -12.932], [1.28, 3.496, -12.911], [0.765, 9.349, -13.215], [-0.479, 7.04, -12.448], [-4.364, 6.047, -12.282], [2.99, 7.988, -11.404], [-1.494, 11.324, -12.318], [-4.519, 11.974, -11.846], [-3.989, 8.832, -10.919], [1.966, 10.813, -10.817], [-2.302, 13.778, -10.337], [-7.153, 8.562, -10.323], [-2.044, 5.486, -10.277], [2.26, 5.499, -9.944], [-0.899, 8.894, -10.355], [0.494, 10.281, -8.562], [-2.52, 10.972, -9.87], [0.212, 2.133, -8.687], [-4.23, 6.034, -8.785], [-0.008, 6.257, -8.694], [-4.026, 14.706, -8.47], [-5.191, 10.598, -8.803], [0.019, 12.357, -7.318], [-4.241, 8.246, -7.483], [-4.131, 12.535, -7.218], [0.063, 0.154, -7.152], [-0.0, 4.186, -7.252], [0.044, 8.271, -7.201], [-2.043, 12.433, -5.913], [-6.164, 8.301, -5.868], [-6.242, 12.506, -5.878], [2.109, 8.296, -5.868], [-2.08, 4.156, -5.912], [-2.138, 8.316, -5.998], [-2.078, 10.389, -4.298], [-6.233, 6.233, -4.298], [-6.233, 10.389, -4.298], [2.078, 6.233, -4.298], [2.078, 10.389, -4.298], [-2.078, 6.233, -4.298], [0.0, 10.389, -2.695], [-4.156, 6.233, -2.695], [-4.156, 10.389, -2.695], [-4.156, 14.545, -2.695], [0.0, 2.078, -2.695], [0.0, 6.233, -2.695], [0.0, 12.467, -1.348], [-4.156, 8.311, -1.348], [-4.156, 12.467, -1.348], [0.0, 0.0, -1.348], [0.0, 4.156, -1.348], [0.0, 8.311, -1.348], [-2.078, 12.467, 0.0], [-6.233, 8.311, 0.0], [-6.233, 12.467, 0.0], [2.078, 8.311, 0.0], [-2.078, 4.156, 0.0], [-2.078, 8.311, 0.0], [-2.078, 10.389, 1.603], [-6.233, 6.233, 1.603], [-6.233, 10.389, 1.603], [2.078, 6.233, 1.603], [2.078, 10.389, 1.603], [-2.078, 6.233, 1.603], [0.0, 10.389, 3.206], [-4.156, 6.233, 3.206], [-4.156, 10.389, 3.206], [-4.156, 14.545, 3.206], [0.0, 2.078, 3.206], [0.0, 6.233, 3.206], [0.0, 12.467, 4.554], [-4.156, 8.311, 4.554], [-4.156, 12.467, 4.554], [0.0, 0.0, 4.554], [0.0, 4.156, 4.554], [0.0, 8.311, 4.554], [-2.09, 12.447, 5.83], [-6.234, 8.348, 5.876], [-6.24, 12.563, 5.894], [2.083, 8.332, 5.966], [-2.078, 4.146, 5.991], [-2.072, 8.196, 5.909], [-2.409, 14.526, 7.354], [-2.033, 10.335, 7.373], [-6.318, 10.473, 7.433], [2.033, 6.276, 7.634], [-1.969, 2.064, 7.675], [-1.954, 6.194, 7.715], [-4.494, 6.066, 9.048], [-4.138, 10.646, 8.998], [-0.124, 10.396, 9.18], [0.204, 1.693, 9.272], [-3.438, 8.325, 9.539], [0.073, 6.096, 9.404], [-4.234, 14.327, 9.369], [-2.24, 12.272, 10.216], [-6.515, 7.687, 10.395], [0.77, 3.845, 10.393], [-0.754, 8.369, 10.956], [-4.189, 5.527, 11.493], [1.033, 11.139, 11.535], [-5.197, 13.066, 11.507], [-4.588, 10.08, 11.729], [-3.198, 7.673, 11.992], [1.771, 8.536, 12.019], [-1.714, 10.612, 12.308], [-2.498, 14.052, 12.227], [-0.729, 4.129, 12.278], [-7.127, 9.234, 12.559], [-4.513, 15.408, 13.474], [0.79, 6.39, 13.475], [-2.27, 5.702, 13.713], [-6.666, 11.663, 13.612], [-3.631, 12.129, 13.751], [-0.727, 12.623, 13.919], [-5.329, 7.548, 13.781], [-1.188, 1.988, 13.901], [0.155, 9.542, 14.078], [-2.658, 8.965, 14.239], [-7.355, 9.027, 15.229], [-5.503, 13.632, 15.343], [-0.278, 4.382, 15.49], [1.994, 8.029, 15.461], [-0.872, 7.277, 15.551], [-3.729, 6.704, 15.772], [-2.949, 3.475, 15.676], [-1.687, 10.941, 15.919], [-4.942, 10.025, 15.181], [-2.655, 14.25, 15.54], [-4.383, 15.507, 17.096], [-6.571, 11.222, 17.079], [-1.076, 2.035, 17.086], [0.984, 6.18, 17.155], [-1.956, 5.453, 17.337], [-0.754, 13.081, 17.268], [0.157, 9.5, 17.2], [-2.796, 8.777, 17.387], [-5.667, 8.063, 17.266], [-3.765, 12.132, 17.085], [-7.635, 9.162, 19.461], [-5.509, 13.443, 19.358], [-0.063, 4.101, 19.298], [2.05, 8.325, 19.252], [-0.755, 7.411, 19.447], [-3.779, 6.725, 19.533], [-2.99, 3.314, 19.354], [-1.802, 10.966, 19.252], [-4.77, 10.201, 19.46], [-2.625, 14.235, 19.336], [-6.722, 11.377, 21.129], [-4.201, 15.241, 21.325], [0.822, 5.8, 21.216], [-1.189, 2.324, 21.112], [-0.014, 9.764, 20.97], [-2.662, 8.93, 20.726], [-1.895, 5.11, 21.166], [-0.735, 12.88, 21.034], [-3.441, 12.279, 21.031], [-5.78, 7.769, 21.121]]}}, {"contact_face": "(001)", "contact_strains_percent": [-3.7, -3.7], "area_angstrom2": 86.3, "formula": "Al20As45Cu18In20Zr49", "electron_barrier_eV": 0.45, "hole_barrier_eV": 0.91, "interface_energy_J_per_m2": -0.55, "rough_electron_barriers_at_the_semiconductors_upper_and_lower_faces_from_the_field_in_its_middle_eV": [0.68, 0.22], "depth_of_the_deepest_atom_whose_bonding_differs_from_the_bulks_angstrom": 3.8, "k_mesh": [4, 4, 1], "largest_force_eV_per_angstrom": 0.054, "relaxation_settled": true, "thickest_mixed_layer_angstrom": 2.5, "contact_atoms": 67, "contact_atoms_over_3.6_angstrom_from_the_semiconductors": 35, "structure_from_the_learned_potential": {"lattice_angstrom": [[4.156, 8.311, 0.0], [-8.311, 4.156, 0.0], [-3.969, -1.284, 39.203]], "species": ["Zr", "Zr", "Zr", "Zr", "Zr", "Zr", "Zr", "Zr", "Zr", "As", "As", "As", "As", "In", "Zr", "In", "Zr", "Zr", "Zr", "In", "Zr", "As", "In", "As", "As", "As", "As", "In", "Al", "Al", "Al", "Al", "Al", "As", "As", "As", "As", "As", "In", "In", "In", "In", "In", "As", "As", "As", "As", "As", "Al", "Al", "Al", "Al", "Al", "As", "As", "As", "As", "As", "In", "In", "In", "In", "In", "As", "As", "As", "As", "As", "Al", "Al", "Al", "Al", "Al", "As", "As", "As", "As", "As", "In", "In", "In", "In", "In", "As", "As", "As", "As", "As", "Al", "Al", "Al", "Al", "Al", "As", "As", "As", "Zr", "As", "Zr", "Zr", "Zr", "Zr", "Zr", "Zr", "Zr", "As", "As", "Zr", "Zr", "Zr", "Zr", "Zr", "Zr", "Zr", "Zr", "Zr", "Cu", "Cu", "Cu", "Cu", "Cu", "Cu", "Cu", "Cu", "Cu", "Zr", "Zr", "Zr", "Zr", "Zr", "Zr", "Zr", "Zr", "Zr", "Zr", "Zr", "Zr", "Zr", "Zr", "Zr", "Zr", "Zr", "Zr", "Cu", "Cu", "Cu", "Cu", "Cu", "Cu", "Cu", "Cu", "Cu"], "cartesian_positions_angstrom": [[-5.387, 9.862, -14.161], [-2.609, 8.517, -14.156], [-8.135, 4.548, -14.051], [-5.423, 3.019, -14.148], [-1.676, 4.286, -14.065], [-2.778, 1.488, -13.992], [0.038, 6.87, -13.808], [-4.239, 5.903, -13.786], [1.337, 3.239, -13.317], [2.346, 7.65, -12.391], [-4.453, 8.19, -12.099], [-6.139, 4.773, -12.101], [-0.45, 4.893, -11.826], [-0.723, 9.25, -11.987], [-3.445, 10.77, -11.767], [-1.014, 2.201, -11.706], [-2.14, 6.827, -11.088], [-3.76, 3.622, -11.274], [1.874, 5.545, -10.793], [-6.35, 6.756, -10.024], [1.693, 8.66, -9.935], [-3.949, 5.585, -9.296], [-2.132, 9.601, -9.458], [-0.082, 6.491, -8.799], [-4.513, 11.071, -9.173], [-4.007, 2.116, -8.554], [-0.362, 2.129, -8.734], [3.264, 4.461, -8.078], [-4.122, 4.153, -7.269], [-2.586, 7.291, -8.124], [0.046, 0.184, -7.319], [-0.184, 4.27, -7.398], [0.204, 8.36, -7.13], [-6.213, 4.165, -5.971], [-6.511, 8.33, -5.907], [2.252, 8.306, -5.855], [-2.128, 4.193, -5.904], [-1.911, 8.237, -5.916], [-2.078, 10.389, -4.298], [-6.233, 6.233, -4.298], [2.078, 6.233, -4.298], [-2.078, 2.078, -4.298], [-2.078, 6.233, -4.298], [-4.156, 2.078, -2.695], [-4.156, 6.233, -2.695], [-4.156, 10.389, -2.695], [0.0, 2.078, -2.695], [0.0, 6.233, -2.695], [-4.156, 4.156, -1.348], [-4.156, 8.311, -1.348], [0.0, 0.0, -1.348], [0.0, 4.156, -1.348], [0.0, 8.311, -1.348], [-6.233, 4.156, 0.0], [-6.233, 8.311, 0.0], [2.078, 8.311, 0.0], [-2.078, 4.156, 0.0], [-2.078, 8.311, 0.0], [-2.078, 10.389, 1.603], [-6.233, 6.233, 1.603], [2.078, 6.233, 1.603], [-2.078, 2.078, 1.603], [-2.078, 6.233, 1.603], [-4.156, 2.078, 3.206], [-4.156, 6.233, 3.206], [-4.156, 10.389, 3.206], [0.0, 2.078, 3.206], [0.0, 6.233, 3.206], [-4.156, 4.156, 4.554], [-4.156, 8.311, 4.554], [0.0, 0.0, 4.554], [0.0, 4.156, 4.554], [0.0, 8.311, 4.554], [-6.223, 4.194, 5.895], [-6.241, 8.409, 5.902], [2.059, 8.221, 5.963], [-2.084, 4.126, 5.885], [-2.062, 8.264, 5.882], [-2.145, 10.376, 7.407], [-6.176, 6.336, 7.451], [-2.18, 2.045, 7.475], [-1.985, 6.174, 7.507], [2.042, 6.191, 7.729], [-0.019, 1.975, 8.933], [-4.061, 6.472, 9.05], [-0.142, 10.461, 9.077], [-4.044, 10.277, 9.194], [-0.083, 6.132, 9.34], [-4.369, 4.354, 10.155], [-4.112, 12.44, 10.312], [-0.097, 3.864, 10.429], [-3.169, 8.32, 10.524], [-0.329, 9.201, 11.23], [-2.398, 3.88, 11.53], [2.125, 8.144, 11.658], [-6.291, 4.94, 11.681], [-0.408, 6.082, 12.166], [-4.638, 8.035, 12.557], [1.21, 3.198, 13.225], [-3.62, 5.611, 13.267], [-2.116, 8.568, 13.357], [2.684, 6.166, 13.476], [-2.572, 1.833, 13.564], [-5.331, 3.106, 13.566], [0.131, 0.335, 13.586], [-1.186, 4.349, 14.236], [0.322, 7.557, 14.311], [-4.639, 7.934, 15.446], [-3.29, 10.705, 15.727], [-1.88, 6.592, 15.783], [0.935, 5.202, 15.84], [-6.007, 5.227, 15.764], [-3.306, 3.85, 15.929], [-0.422, 2.398, 15.956], [-0.547, 9.449, 16.031], [2.35, 7.996, 16.063], [0.071, 7.18, 17.717], [-5.214, 9.777, 17.567], [-2.786, 8.565, 17.562], [-1.176, 4.656, 17.701], [-6.451, 7.328, 17.572], [-4.005, 6.103, 17.568], [-2.589, 1.82, 17.719], [-7.891, 4.445, 17.653], [-5.488, 3.25, 17.639], [2.297, 7.932, 19.304], [-3.268, 10.698, 19.427], [-0.567, 9.367, 19.36], [0.948, 5.175, 19.392], [-4.61, 7.952, 19.608], [-1.945, 6.621, 19.497], [-0.426, 2.457, 19.298], [-5.98, 5.256, 19.466], [-3.303, 3.898, 19.37], [0.237, 7.327, 21.59], [-5.374, 10.096, 21.678], [-2.486, 8.74, 21.816], [-1.182, 4.456, 21.596], [-6.793, 7.273, 21.715], [-3.934, 5.808, 21.862], [-2.566, 1.739, 21.494], [-8.148, 4.544, 21.555], [-5.305, 3.114, 21.638], [-1.734, 6.541, 23.374], [0.854, 5.326, 23.378], [-4.576, 7.917, 23.374], [-3.209, 3.523, 23.568], [-0.681, 2.263, 23.468], [-6.173, 5.081, 23.428], [-0.211, 9.456, 23.533], [2.322, 8.196, 23.46], [-3.372, 10.966, 23.33]]}, "structure_relaxed_in_r2scan": {"lattice_angstrom": [[4.156, 8.311, 0.0], [-8.311, 4.156, 0.0], [-3.972, -1.312, 39.29]], "species": ["Zr", "Zr", "Zr", "Zr", "Zr", "Zr", "Zr", "Zr", "Zr", "As", "As", "As", "As", "In", "Zr", "In", "Zr", "Zr", "Zr", "In", "Zr", "As", "In", "As", "As", "As", "As", "In", "Al", "Al", "Al", "Al", "Al", "As", "As", "As", "As", "As", "In", "In", "In", "In", "In", "As", "As", "As", "As", "As", "Al", "Al", "Al", "Al", "Al", "As", "As", "As", "As", "As", "In", "In", "In", "In", "In", "As", "As", "As", "As", "As", "Al", "Al", "Al", "Al", "Al", "As", "As", "As", "As", "As", "In", "In", "In", "In", "In", "As", "As", "As", "As", "As", "Al", "Al", "Al", "Al", "Al", "As", "As", "As", "Zr", "As", "Zr", "Zr", "Zr", "Zr", "Zr", "Zr", "Zr", "As", "As", "Zr", "Zr", "Zr", "Zr", "Zr", "Zr", "Zr", "Zr", "Zr", "Cu", "Cu", "Cu", "Cu", "Cu", "Cu", "Cu", "Cu", "Cu", "Zr", "Zr", "Zr", "Zr", "Zr", "Zr", "Zr", "Zr", "Zr", "Zr", "Zr", "Zr", "Zr", "Zr", "Zr", "Zr", "Zr", "Zr", "Cu", "Cu", "Cu", "Cu", "Cu", "Cu", "Cu", "Cu", "Cu"], "cartesian_positions_angstrom": [[-5.335, 9.871, -14.274], [-2.559, 8.492, -14.22], [-8.225, 4.693, -13.987], [-5.464, 3.021, -14.096], [-1.639, 4.271, -14.124], [-2.853, 1.457, -14.136], [0.076, 6.834, -13.945], [-4.259, 5.87, -13.759], [1.349, 3.274, -13.281], [2.322, 7.658, -12.424], [-4.424, 8.204, -12.164], [-6.26, 4.859, -12.089], [-0.331, 4.992, -11.901], [-0.68, 9.104, -12.03], [-3.406, 10.776, -11.781], [-1.366, 2.488, -11.723], [-2.205, 6.687, -11.12], [-4.18, 3.452, -10.979], [1.969, 5.533, -10.816], [-6.315, 6.737, -9.985], [1.828, 8.734, -9.917], [-3.908, 5.596, -9.207], [-2.024, 9.641, -9.516], [-0.078, 6.434, -8.809], [-4.506, 11.097, -9.205], [-3.91, 2.069, -8.455], [-0.334, 2.147, -8.723], [3.314, 4.497, -8.038], [-4.117, 4.142, -7.224], [-2.574, 7.407, -8.139], [0.06, 0.193, -7.335], [-0.19, 4.275, -7.395], [0.238, 8.257, -7.115], [-6.213, 4.162, -5.961], [-6.526, 8.341, -5.898], [2.289, 8.302, -5.84], [-2.121, 4.186, -5.876], [-1.862, 8.243, -5.89], [-2.078, 10.389, -4.298], [-6.233, 6.233, -4.298], [2.078, 6.233, -4.298], [-2.078, 2.078, -4.298], [-2.078, 6.233, -4.298], [-4.156, 2.078, -2.695], [-4.156, 6.233, -2.695], [-4.156, 10.389, -2.695], [0.0, 2.078, -2.695], [0.0, 6.233, -2.695], [-4.156, 4.156, -1.348], [-4.156, 8.311, -1.348], [0.0, 0.0, -1.348], [0.0, 4.156, -1.348], [0.0, 8.311, -1.348], [-6.233, 4.156, 0.0], [-6.233, 8.311, 0.0], [2.078, 8.311, 0.0], [-2.078, 4.156, 0.0], [-2.078, 8.311, 0.0], [-2.078, 10.389, 1.603], [-6.233, 6.233, 1.603], [2.078, 6.233, 1.603], [-2.078, 2.078, 1.603], [-2.078, 6.233, 1.603], [-4.156, 2.078, 3.206], [-4.156, 6.233, 3.206], [-4.156, 10.389, 3.206], [0.0, 2.078, 3.206], [0.0, 6.233, 3.206], [-4.156, 4.156, 4.554], [-4.156, 8.311, 4.554], [0.0, 0.0, 4.554], [0.0, 4.156, 4.554], [0.0, 8.311, 4.554], [-6.216, 4.192, 5.885], [-6.236, 8.402, 5.891], [2.061, 8.241, 5.948], [-2.082, 4.133, 5.884], [-2.058, 8.261, 5.887], [-2.102, 10.382, 7.414], [-6.15, 6.324, 7.439], [-2.149, 2.056, 7.483], [-1.974, 6.169, 7.524], [2.064, 6.202, 7.69], [0.017, 1.946, 8.923], [-4.056, 6.515, 9.052], [-0.097, 10.5, 9.096], [-4.036, 10.294, 9.152], [-0.026, 6.125, 9.297], [-4.32, 4.395, 10.182], [-4.092, 12.42, 10.335], [-0.026, 3.862, 10.385], [-3.183, 8.396, 10.538], [-0.375, 9.18, 11.199], [-2.283, 3.921, 11.51], [2.113, 8.133, 11.624], [-6.278, 4.949, 11.708], [-0.354, 6.119, 12.119], [-4.649, 8.045, 12.534], [1.182, 3.197, 13.174], [-3.647, 5.597, 13.148], [-2.12, 8.583, 13.325], [2.683, 6.172, 13.46], [-2.63, 1.858, 13.52], [-5.386, 3.061, 13.608], [0.076, 0.297, 13.61], [-1.209, 4.352, 14.156], [0.308, 7.562, 14.332], [-4.673, 7.897, 15.393], [-3.331, 10.689, 15.79], [-1.91, 6.571, 15.693], [0.883, 5.197, 15.777], [-6.033, 5.277, 15.653], [-3.316, 3.876, 15.862], [-0.474, 2.424, 15.892], [-0.584, 9.465, 16.043], [2.335, 8.012, 16.076], [-0.0, 7.139, 17.698], [-5.29, 9.692, 17.552], [-2.829, 8.477, 17.536], [-1.239, 4.625, 17.649], [-6.531, 7.271, 17.555], [-4.065, 6.051, 17.564], [-2.577, 1.918, 17.712], [-7.841, 4.6, 17.618], [-5.434, 3.405, 17.594], [2.286, 7.928, 19.241], [-3.26, 10.722, 19.322], [-0.556, 9.385, 19.298], [0.878, 5.159, 19.401], [-4.66, 7.95, 19.638], [-1.979, 6.617, 19.525], [-0.469, 2.465, 19.341], [-6.013, 5.299, 19.561], [-3.333, 3.937, 19.398], [0.234, 7.335, 21.558], [-5.387, 10.127, 21.612], [-2.481, 8.788, 21.745], [-1.238, 4.479, 21.66], [-6.893, 7.307, 21.813], [-3.962, 5.852, 21.971], [-2.59, 1.728, 21.486], [-8.178, 4.497, 21.554], [-5.325, 3.126, 21.628], [-1.647, 6.629, 23.379], [0.922, 5.496, 23.486], [-4.659, 8.122, 23.286], [-3.197, 3.4, 23.623], [-0.736, 2.159, 23.555], [-6.28, 5.003, 23.472], [-0.269, 9.428, 23.516], [2.266, 8.104, 23.526], [-3.435, 10.903, 23.441]]}}, {"contact_face": "(101)", "contact_strains_percent": [-1.3, -6.6], "area_angstrom2": 51.8, "formula": "Al12As28Cu12In12Zr32", "electron_barrier_eV": 0.4, "hole_barrier_eV": 0.96, "interface_energy_J_per_m2": -0.57, "rough_electron_barriers_at_the_semiconductors_upper_and_lower_faces_from_the_field_in_its_middle_eV": [0.62, 0.17], "depth_of_the_deepest_atom_whose_bonding_differs_from_the_bulks_angstrom": 4.4, "k_mesh": [6, 4, 1], "largest_force_eV_per_angstrom": 0.072, "relaxation_settled": true, "thickest_mixed_layer_angstrom": 3.7, "contact_atoms": 44, "contact_atoms_over_3.6_angstrom_from_the_semiconductors": 24, "structure_from_the_learned_potential": {"lattice_angstrom": [[4.156, 4.156, 0.0], [-8.311, 4.156, 0.0], [5.268, -0.781, 40.82]], "species": ["Zr", "Zr", "Zr", "Cu", "Cu", "Zr", "Zr", "Cu", "Zr", "As", "As", "Zr", "As", "In", "Zr", "Zr", "As", "Zr", "In", "In", "As", "As", "Al", "Al", "Al", "As", "As", "As", "In", "In", "In", "As", "As", "As", "Al", "Al", "Al", "As", "As", "As", "In", "In", "In", "As", "As", "As", "Al", "Al", "Al", "As", "As", "As", "In", "In", "In", "As", "As", "As", "Al", "Al", "Zr", "As", "Zr", "As", "Al", "As", "Zr", "Zr", "As", "Zr", "Zr", "Zr", "Cu", "Cu", "Cu", "Zr", "Zr", "Zr", "Zr", "Zr", "Zr", "Cu", "Cu", "Cu", "Zr", "Zr", "Zr", "Zr", "Zr", "Zr", "Cu", "Cu", "Cu", "Zr", "Zr", "Zr"], "cartesian_positions_angstrom": [[-4.444, 6.462, -16.415], [-1.599, 0.962, -16.467], [-2.748, 3.746, -16.11], [-4.293, 1.412, -15.189], [-2.497, 5.998, -14.533], [0.342, 2.97, -14.448], [-5.112, 4.211, -14.212], [-2.215, 1.733, -13.999], [-8.534, 4.003, -13.874], [-2.502, 3.883, -13.166], [-6.81, 2.876, -12.306], [-4.501, 1.648, -12.102], [1.795, 4.238, -12.268], [-6.531, 5.689, -12.058], [-1.12, 2.368, -11.293], [-3.746, 4.872, -10.917], [-1.23, 4.661, -9.82], [1.649, 3.576, -9.652], [-6.336, 3.745, -9.567], [-3.332, 2.315, -9.122], [-4.387, 6.398, -8.666], [-0.115, 1.709, -8.728], [-4.148, 4.272, -7.34], [-0.065, -0.056, -7.067], [-0.157, 3.994, -7.44], [-6.199, 4.152, -5.913], [1.92, 4.132, -5.913], [-2.103, 4.187, -5.939], [-2.078, 6.233, -4.298], [-6.233, 6.233, -4.298], [-2.078, 2.078, -4.298], [-4.156, 2.078, -2.695], [-4.156, 6.233, -2.695], [0.0, 2.078, -2.695], [-4.156, 4.156, -1.348], [0.0, 0.0, -1.348], [0.0, 4.156, -1.348], [-6.233, 4.156, 0.0], [2.078, 4.156, 0.0], [-2.078, 4.156, 0.0], [-2.078, 6.233, 1.603], [-6.233, 6.233, 1.603], [-2.078, 2.078, 1.603], [-4.156, 2.078, 3.206], [-4.156, 6.233, 3.206], [0.0, 2.078, 3.206], [-4.156, 4.156, 4.554], [0.0, 0.0, 4.554], [0.0, 4.156, 4.554], [-6.239, 4.118, 5.927], [2.085, 4.102, 5.927], [-2.08, 4.184, 5.882], [-2.133, 2.085, 7.423], [-2.131, 6.2, 7.56], [-6.185, 6.168, 7.569], [-0.067, 2.27, 9.012], [-4.16, 2.428, 9.07], [-4.105, 5.972, 9.315], [-0.084, 0.024, 9.901], [0.222, 5.148, 10.971], [-4.038, 3.865, 11.418], [-6.589, 4.473, 11.659], [-0.031, 2.357, 11.778], [2.419, 4.043, 11.868], [-3.53, 6.48, 12.162], [-1.618, 4.245, 12.651], [0.97, 5.651, 13.652], [-5.832, 6.187, 13.815], [-4.988, 3.501, 14.232], [-8.006, 4.257, 14.247], [-2.694, 5.423, 14.794], [-0.563, 2.963, 14.878], [2.29, 4.741, 15.921], [-3.087, 3.126, 16.062], [-4.534, 6.58, 16.226], [-5.683, 3.823, 16.869], [-0.232, 5.092, 16.974], [1.29, 2.38, 17.066], [-2.971, 5.364, 18.093], [3.974, 4.066, 18.151], [-1.575, 2.569, 18.092], [-5.433, 5.74, 19.101], [1.441, 4.35, 19.093], [-4.117, 2.856, 18.982], [-6.442, 3.342, 20.265], [0.474, 1.952, 20.341], [-0.913, 4.677, 20.321], [-3.773, 4.87, 21.246], [3.123, 3.558, 21.289], [-2.396, 2.154, 21.28], [-6.228, 5.435, 22.434], [0.673, 3.805, 22.458], [-4.897, 2.29, 22.307], [-3.104, 6.975, 23.366], [-0.368, 1.514, 23.585], [-1.792, 4.181, 23.912]]}, "structure_relaxed_in_r2scan": {"lattice_angstrom": [[4.156, 4.156, 0.0], [-8.311, 4.156, 0.0], [5.507, -0.465, 40.886]], "species": ["Zr", "Zr", "Zr", "Cu", "Cu", "Zr", "Zr", "Cu", "Zr", "As", "As", "Zr", "As", "In", "Zr", "Zr", "As", "Zr", "In", "In", "As", "As", "Al", "Al", "Al", "As", "As", "As", "In", "In", "In", "As", "As", "As", "Al", "Al", "Al", "As", "As", "As", "In", "In", "In", "As", "As", "As", "Al", "Al", "Al", "As", "As", "As", "In", "In", "In", "As", "As", "As", "Al", "Al", "Zr", "As", "Zr", "As", "Al", "As", "Zr", "Zr", "As", "Zr", "Zr", "Zr", "Cu", "Cu", "Cu", "Zr", "Zr", "Zr", "Zr", "Zr", "Zr", "Cu", "Cu", "Cu", "Zr", "Zr", "Zr", "Zr", "Zr", "Zr", "Cu", "Cu", "Cu", "Zr", "Zr", "Zr"], "cartesian_positions_angstrom": [[-4.336, 6.376, -16.493], [-1.626, 0.901, -16.403], [-2.72, 3.64, -16.031], [-4.344, 1.38, -15.068], [-2.566, 5.901, -14.476], [0.251, 2.981, -14.344], [-5.17, 4.138, -14.174], [-2.252, 1.606, -13.898], [-8.652, 3.803, -13.806], [-2.595, 3.769, -13.109], [-6.786, 2.836, -12.277], [-4.566, 1.537, -12.014], [1.758, 4.194, -12.102], [-6.574, 5.677, -12.069], [-1.121, 2.346, -11.188], [-3.808, 4.862, -10.924], [-1.36, 4.628, -9.715], [1.792, 3.746, -9.45], [-6.415, 3.999, -9.522], [-3.504, 2.344, -9.121], [-4.319, 6.439, -8.666], [-0.048, 1.78, -8.684], [-4.156, 4.295, -7.344], [-0.037, -0.019, -7.049], [-0.195, 4.102, -7.426], [-6.19, 4.156, -5.887], [1.94, 4.133, -5.926], [-2.12, 4.184, -5.922], [-2.078, 6.233, -4.298], [-6.233, 6.233, -4.298], [-2.078, 2.078, -4.298], [-4.156, 2.078, -2.695], [-4.156, 6.233, -2.695], [0.0, 2.078, -2.695], [-4.156, 4.156, -1.348], [0.0, 0.0, -1.348], [0.0, 4.156, -1.348], [-6.233, 4.156, 0.0], [2.078, 4.156, 0.0], [-2.078, 4.156, 0.0], [-2.078, 6.233, 1.603], [-6.233, 6.233, 1.603], [-2.078, 2.078, 1.603], [-4.156, 2.078, 3.206], [-4.156, 6.233, 3.206], [0.0, 2.078, 3.206], [-4.156, 4.156, 4.554], [0.0, 0.0, 4.554], [0.0, 4.156, 4.554], [-6.247, 4.109, 5.898], [2.079, 4.075, 5.91], [-2.08, 4.154, 5.863], [-2.122, 2.054, 7.41], [-2.162, 6.181, 7.52], [-6.188, 6.136, 7.561], [-0.076, 2.156, 9.011], [-4.18, 2.293, 9.009], [-4.126, 5.896, 9.246], [-0.151, -0.102, 9.91], [0.103, 5.008, 10.906], [-4.063, 3.773, 11.31], [-6.615, 4.359, 11.646], [-0.059, 2.238, 11.791], [2.364, 3.98, 11.83], [-3.179, 6.228, 12.307], [-1.693, 4.018, 12.783], [1.019, 5.627, 13.517], [-5.82, 6.12, 13.733], [-5.049, 3.412, 14.201], [-7.978, 4.143, 14.176], [-2.55, 5.347, 15.031], [-0.448, 2.816, 15.0], [2.096, 4.499, 15.711], [-3.198, 2.904, 15.811], [-4.628, 6.549, 16.121], [-5.673, 3.83, 16.872], [-0.202, 5.115, 17.222], [1.336, 2.474, 17.424], [-3.191, 5.421, 18.149], [3.866, 4.184, 18.048], [-1.737, 2.623, 17.983], [-5.286, 6.249, 19.691], [1.688, 4.629, 19.68], [-3.843, 3.095, 19.579], [-6.422, 3.585, 20.044], [0.407, 2.137, 20.282], [-0.957, 4.877, 20.157], [-3.593, 5.157, 21.548], [3.232, 3.826, 21.754], [-2.147, 2.494, 21.621], [-6.185, 5.464, 22.159], [0.548, 4.216, 22.226], [-4.784, 2.53, 22.132], [-2.763, 7.357, 23.5], [0.024, 1.974, 23.752], [-1.552, 4.597, 24.195]]}}], "notes_on_the_results": {"notes": ["in cells 1, 2, 3 and 4 the two interfaces together are rich in the semiconductor's anions, as the search could choose among a face's endings and add atoms; a real contact with fewer to draw on could have another barrier", "in all of its cells the two crystals have mixed, so the interface isn't abrupt: the barrier there is that of the mixed layer found, and not of the contact's own crystal and face, and the interface energy includes the heat of that reaction, as far as this thin cell and short search let it go", "the search could add or remove atoms at the chemical potentials given, as if from a reservoir, and the interface energy includes what that gained; had the two crystals been their only source, with pure elements left over or the alloy's proportions shifted, the same cells would give −0.33 J/m², or less if those elements reacted in turn", "along (001) this ordered alloy is a stack of pure planes, and the search tried only three of each face's four endings, so which parent compound's layer meets the contact, and a surplus of up to a plane, may come from that limit or from only a slight preference"]}, "run_times": ["structure search with the learned potential PET-MAD, 4 runs (96 to 177 atoms): 398 to 980 s each on 16 vCPUs (AMD EPYC).", "r²SCAN relaxation in our DFT code, 4 runs (96 to 177 atoms): 256 to 547 s each on 16 vCPUs (AMD EPYC, Intel Xeon).", "r²SCAN single point in our DFT code (145 atoms): 706 s on 60 vCPUs (AMD EPYC).", "r²SCAN single point in our DFT code, 2 runs (152 to 177 atoms): 184 to 197 s each on 60 vCPUs (Intel Xeon).", "r²SCAN single point in our DFT code (96 atoms): 170 s on 16 vCPUs (AMD EPYC)."]}